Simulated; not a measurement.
{"formula": "Li3AuHg2In3", "space_group": "P-62m", "property": "relaxed structure and formation energy", "method": {"name": "r²SCAN", "program": "our DFT code", "known_error": "On alloys and other crystals with few anions or none in our tests, it missed measured formation enthalpies by 0.05 eV per atom and volumes by 1.5% on average. Its competing phases and elements may have used any of our builds. Put on one zero, their energies agreed within 0.13 meV per atom in nine of ten, but about one magnetic run in fifty ended in another state."}, "notes": ["A learned potential took the relaxation's first steps, and DFT finished it. No distortion of lower symmetry was looked for, except any that an order of spins or orbitals brings, so the crystal may be unstable against one.", "The values with spin–orbit coupling rest on a further run, with no atom moved. All the others leave it out. In our tests on six compounds, our DFT code and VASP differed by 0.01 eV per atom on average in the coupling's effect on the formation energy.", "The hull is built from a list of measured and predicted phases of these elements, in the same method. Most of those were relaxed by a learned potential and then loosely by DFT, which in a few left the potential's cell as it was.", "In our tests the cohesive energies of 22 transition metals missed by 0.4 eV per atom on average, and a compound carries its elements' errors in proportion.", "The states at the Fermi level are averaged over about 0.1 eV.", "Our list of phases has no other structure of this formula, so none was compared."], "values": {"formation_energy_eV_per_atom": -0.364, "energy_above_hull_meV_per_atom": 0, "cohesive_energy_eV_per_atom": 2.17, "band_gap_eV": 0.0, "states_at_fermi_level_per_eV_per_atom": 0.37, "unenhanced_sommerfeld_coefficient_mJ_per_K2_per_mol_of_atoms": 0.88, "density_g_per_cm3": 8.77, "volume_Å3_per_atom": 20.27, "magnetic_order": "none", "formation_energy_with_spin_orbit_eV_per_atom": -0.392, "band_gap_with_spin_orbit_eV": 0.0, "states_at_fermi_level_with_spin_orbit_per_eV_per_atom": 0.35, "dimensions_of_bonding": 3, "is_polar": false, "nearest_neighbours_Å": {"Au–In": 2.84, "Hg–In": 2.87, "Li–Au": 2.96}, "neighbours": {"Li": "1 Au at 2.96 Å, 4 Hg at 3.02 Å, 6 In (4 at 3.16 and 2 at 3.19 Å) and 2 Li at 3.28 Å", "Au": "6 In at 2.84 Å, 3 Li at 2.96 Å and 2 Au at 3.28 Å", "Hg": "3 In at 2.87 Å, 6 Li at 3.02 Å and 2 Hg at 3.28 Å", "In": "2 Au at 2.84 Å, 2 Hg at 2.87 Å, 6 Li (4 at 3.16 and 2 at 3.19 Å) and 2 In at 3.28 Å [anticuboctahedron]"}, "lowest_mixture_of_other_formulas": [{"formula": "LiHg", "space_group": "Pm-3m", "share_of_atoms": 0.37, "formation_energy_eV_per_atom": -0.379, "structure_is_from": "the Materials Project"}, {"formula": "AuIn2", "space_group": "Fm-3m", "share_of_atoms": 0.333, "formation_energy_eV_per_atom": -0.312, "structure_is_from": "the Materials Project"}, {"formula": "Li4HgIn3", "space_group": "P-4m2", "share_of_atoms": 0.296, "formation_energy_eV_per_atom": -0.387, "structure_is_by_analogy": true}], "energy_above_that_mixture_meV_per_atom": -5}, "structure": {"cell": {"a": 8.021, "c": 3.275}, "sites": [["Li", "3f", 0.3691, 0, 0], ["Au", "1a", 0, 0, 0], ["Hg", "2d", "1/3", "2/3", 0.5], ["In", "3g", 0.7107, 0, 0.5]], "relaxed_in": "r²SCAN", "before_relaxation": {"source": "a calculated one from the Alexandria database", "space_group": "P-62m", "cell": {"a": 8.125, "c": 3.293}, "sites": [["Li", "3f", 0.3689, 0, 0], ["Au", "1a", 0, 0, 0], ["Hg", "2d", "1/3", "2/3", 0.5], ["In", "3g", 0.7101, 0, 0.5]]}}, "notes_on_the_results": {"notes": ["The formation energy is relative to bcc Li, fcc Au, solid Hg and tetragonal In.", "The relaxed crystal is itself among the listed phases, one from Alexandria.", "No lower state came from starting with parallel spins."]}, "run_times": {"relaxation_and_ground_state": ["The learned potential PET-MAD, first guess at the structure, which DFT may not use (9 atoms): 18 s on 4 vCPUs (AMD EPYC).", "Our DFT code, r²SCAN single point, 5 runs (9 atoms): from 15 s (275 k-points, light settings) to 31 s (275 k-points, spin-polarised, light settings) on 4 vCPUs (Intel Xeon), summing to 2.0 min.", "Our DFT code, r²SCAN relaxation (9 atoms, 275 k-points, 5 steps): 31 s on 4 vCPUs (Intel Xeon).", "Our DFT code, r²SCAN relaxation (9 atoms, 540 k-points, 5 steps): 15 s on 16 vCPUs (Intel Xeon).", "Our DFT code, r²SCAN single point with band energies (9 atoms, 300 k-points, bands at 118 k-points): 15 s on 16 vCPUs (Intel Xeon).", "Our DFT code, r²SCAN single point with density of states (9 atoms, 144 k-points, 1,152-point k-mesh for the density of states): 37 s on 4 vCPUs (Intel Xeon).", "Our DFT code, r²SCAN+SOC single point with density of states (9 atoms, 144 k-points, 1,152-point k-mesh for the density of states): 38 s on 16 vCPUs (Intel Xeon).", "Together these used 32 vCPU-minutes."]}}